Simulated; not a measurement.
{"material": "GaP₀.₂₅Sb₀.₇₅/CdS₀.₈₇₅Se₀.₁₂₅ on ZnS₀.₃₇₅Te₀.₆₂₅(110)", "family": "junctions between semiconductors of different families", "design": {"substrate": "ZnS0.375Te0.625", "face": "110", "first": "GaP0.25Sb0.75", "second": "CdS0.875Se0.125"}, "junction": "GaP₀.₂₅Sb₀.₇₅/CdS₀.₈₇₅Se₀.₁₂₅ on ZnS₀.₃₇₅Te₀.₆₂₅(110)", "substrate": "ZnS0.375Te0.625", "face": "110", "method": "VASP. Each layer is strained to the substrate's lattice and relaxed in r²SCAN+rVV10. Its band edges are HSE06's, plus the shift that spin–orbit coupling gives the valence edge in r²SCAN. A superlattice of the two, relaxed in r²SCAN, lines them up. An alloy's conduction edge is the centre of its lowest unfolded valley. Its valence edge comes from the centre of its cell's three top levels, split again by the standard three-band formula, with its parents' calculated splitting under this strain and the cell's own strength of spin–orbit coupling.", "check_against_measurements": {"summary": "Against 14 measured junctions between families, the barrier for holes missed by 0.38 eV on average and by up to 0.75. Ten have germanium or its tin alloy as one side, six of them from one laboratory, and all ten steps came out too large in size. Only two join a III–V to a II–VI, and both came out about 0.2 eV too small. The other two, with silicon and copper chloride, came out 0.6 eV too small, and silicon-rich layers were left out of these rules after that was seen. Ten were measured on (001), where the offset depends on the interface's make-up, and all were calculated on (110). Barriers for electrons missed by 0.34 on average, their changes were no better than predicting none, and the gaps weren't scored.", "properties": {"barrier for holes": {"bar": "missed, with values 0.38 eV off on average against a bar of 0.34, though its error in a change is 0.17 where predicting no change has 0.49", "least_change_taken_as_resolved": "0.65 eV"}}, "failed": {"barrier for electrons": "an error in a change of 0.34 eV, against a bar of 0.17 and 0.33 for predicting no change"}}, "limits": "The atoms are at rest and the interfaces abrupt. Each layer is taken as coherent and uniform, whether or not it could be grown so. This method's gaps are mostly too small, by up to about 0.3 eV in cubic III–V compounds, 0.5 in cubic II–VI ones and 0.9 in ZnO, so it can close a narrow gap that is really open. Real interfaces between families mix and dope each other, which is left out. Against the centre of the top levels in cells of 256 atoms, in r²SCAN without spin–orbit coupling, an alloy's valence edge was mostly within 0.04 eV, but up to 0.12 too low in alloys of very unlike anions, whose highest, partly localised level lay up to 0.18 above it. The small cell also mixes the valleys, so the conduction edge can lie 0.3 eV above the cell's lowest level, and is then uncertain by about 0.1.", "definition": "A barrier is the step in energy that a carrier meets in passing from the first layer into the second, as the mean of the superlattice's two interfaces. For electrons it is the second layer's conduction edge less the first's, and for holes the first layer's valence edge less the second's.", "barriers_eV": {"HSE06": {"electrons": -0.718, "holes": 1.756}, "HSE06 with spin–orbit coupling": {"electrons": -0.718, "holes": 1.865}}, "alignment_as_calculated": "of type II, with electrons in the second layer and holes in the first, whose edges lie 0.10 eV apart (within the method's error of touching)", "first_layer": {"material": "GaP0.25Sb0.75", "cell": "one special quasirandom structure of 32 atoms", "unstrained_a_by_Vegards_law_A": 5.941, "mean_strain_in_plane_percent": -2.07, "strain_along_growth_axis_percent": 1.23, "mean_tensile_stress_in_plane_GPa": -2.9, "mean_bond_lengths_A": {"Ga–P": 2.397, "Ga–Sb": 2.604}, "band_gap_eV": {"HSE06": 0.95, "HSE06 with spin–orbit coupling": 0.813}, "HSE06_valleys_above_conduction_edge_eV": {"L": [0.34, 0.35, 0.01, 0.0], "Δ": [0.39, 0.38, 0.07], "X": [0.48, 0.44, 0.07], "Γ": [0.11]}, "splitting_of_top_two_valence_bands_from_its_parents_under_this_strain_eV": 0.146, "small_cells_own_highest_level_above_the_valence_edge_eV": -0.005, "structure_before_relaxing": {"cell_A": [[8.228, 0.0, 0.0], [0.0, 11.636, 0.0], [0.0, 0.0, 8.508]], "symbols": ["Ga", "P", "Ga", "P", "Ga", "Sb", "Ga", "Sb", "Ga", "Sb", "Ga", "P", "Ga", "Sb", "Ga", "P", "Ga", "Sb", "Ga", "Sb", "Ga", "Sb", "Ga", "Sb", "Ga", "Sb", "Ga", "Sb", "Ga", "Sb", "Ga", "Sb"], "positions_A": [[0.0, 0.0, 1.064], [0.0, 1.454, 3.19], [2.057, 2.909, 3.19], [2.057, 4.364, 1.064], [0.0, 0.0, 5.317], [0.0, 1.454, 7.444], [2.057, 2.909, 7.444], [2.057, 4.364, 5.317], [0.0, 5.818, 1.064], [0.0, 7.272, 3.19], [2.057, 8.727, 3.19], [2.057, 10.182, 1.064], [0.0, 5.818, 5.317], [0.0, 7.272, 7.444], [2.057, 8.727, 7.444], [2.057, 10.182, 5.317], [4.114, 0.0, 1.064], [4.114, 1.454, 3.19], [6.171, 2.909, 3.19], [6.171, 4.364, 1.064], [4.114, 0.0, 5.317], [4.114, 1.454, 7.444], [6.171, 2.909, 7.444], [6.171, 4.364, 5.317], [4.114, 5.818, 1.064], [4.114, 7.272, 3.19], [6.171, 8.727, 3.19], [6.171, 10.182, 1.064], [4.114, 5.818, 5.317], [4.114, 7.272, 7.444], [6.171, 8.727, 7.444], [6.171, 10.182, 5.317]]}, "structure_after_relaxing": {"cell_A": [[8.228, 0.0, 0.0], [0.0, 11.636, 0.0], [0.0, 0.0, 8.506]], "symbols": ["Ga", "P", "Ga", "P", "Ga", "Sb", "Ga", "Sb", "Ga", "Sb", "Ga", "P", "Ga", "Sb", "Ga", "P", "Ga", "Sb", "Ga", "Sb", "Ga", "Sb", "Ga", "Sb", "Ga", "Sb", "Ga", "Sb", "Ga", "Sb", "Ga", "Sb"], "positions_A": [[0.148, 0.018, 1.197], [0.102, 1.404, 3.155], [1.945, 2.912, 3.055], [2.028, 4.315, 1.1], [0.166, 0.051, 5.166], [0.073, 1.391, 7.457], [2.042, 3.043, 7.604], [2.036, 4.293, 5.304], [0.159, 5.746, 1.07], [0.073, 7.296, 3.166], [2.05, 8.975, 3.187], [2.023, 10.208, 1.087], [0.032, 5.875, 5.321], [0.07, 7.295, 7.476], [2.025, 8.998, 7.436], [2.025, 10.216, 5.283], [3.956, -0.102, 1.072], [4.074, 1.412, 3.166], [6.345, 2.727, 3.174], [6.191, 4.31, 1.082], [3.938, -0.06, 5.308], [4.033, 1.405, 7.468], [6.175, 2.846, 7.437], [6.2, 4.308, 5.281], [3.945, 5.712, 1.09], [4.028, 7.294, 3.165], [6.164, 8.704, 3.166], [6.191, 10.218, 1.089], [4.088, 5.834, 5.298], [4.036, 7.297, 7.47], [6.186, 8.748, 7.466], [6.188, 10.214, 5.29]]}}, "second_layer": {"material": "CdS0.875Se0.125", "cell": "one special quasirandom structure of 32 atoms", "unstrained_a_by_Vegards_law_A": 5.894, "mean_strain_in_plane_percent": -1.29, "strain_along_growth_axis_percent": 1.41, "mean_tensile_stress_in_plane_GPa": -1.1, "mean_bond_lengths_A": {"Cd–S": 2.532, "Cd–Se": 2.619}, "band_gap_eV": {"HSE06": 1.988, "HSE06 with spin–orbit coupling": 1.96}, "HSE06_valleys_above_conduction_edge_eV": {"Γ": [0.0], "L": [2.03, 2.03, 1.85, 1.85], "X": [2.33, 2.33, 2.22], "Δ": [2.42, 2.44, 2.33]}, "splitting_of_top_two_valence_bands_from_its_parents_under_this_strain_eV": 0.048, "small_cells_own_highest_level_above_the_valence_edge_eV": 0.004, "structure_before_relaxing": {"cell_A": [[8.228, 0.0, 0.0], [0.0, 11.636, 0.0], [0.0, 0.0, 8.401]], "symbols": ["Cd", "S", "Cd", "S", "Cd", "S", "Cd", "S", "Cd", "S", "Cd", "S", "Cd", "S", "Cd", "S", "Cd", "S", "Cd", "S", "Cd", "Se", "Cd", "S", "Cd", "S", "Cd", "S", "Cd", "S", "Cd", "Se"], "positions_A": [[0.0, 0.0, 1.05], [0.0, 1.454, 3.15], [2.057, 2.909, 3.15], [2.057, 4.364, 1.05], [0.0, 0.0, 5.25], [0.0, 1.454, 7.35], [2.057, 2.909, 7.35], [2.057, 4.364, 5.25], [0.0, 5.818, 1.05], [0.0, 7.272, 3.15], [2.057, 8.727, 3.15], [2.057, 10.182, 1.05], [0.0, 5.818, 5.25], [0.0, 7.272, 7.35], [2.057, 8.727, 7.35], [2.057, 10.182, 5.25], [4.114, 0.0, 1.05], [4.114, 1.454, 3.15], [6.171, 2.909, 3.15], [6.171, 4.364, 1.05], [4.114, 0.0, 5.25], [4.114, 1.454, 7.35], [6.171, 2.909, 7.35], [6.171, 4.364, 5.25], [4.114, 5.818, 1.05], [4.114, 7.272, 3.15], [6.171, 8.727, 3.15], [6.171, 10.182, 1.05], [4.114, 5.818, 5.25], [4.114, 7.272, 7.35], [6.171, 8.727, 7.35], [6.171, 10.182, 5.25]]}, "structure_after_relaxing": {"cell_A": [[8.228, 0.0, 0.0], [0.0, 11.636, 0.0], [0.0, 0.0, 8.453]], "symbols": ["Cd", "S", "Cd", "S", "Cd", "S", "Cd", "S", "Cd", "S", "Cd", "S", "Cd", "S", "Cd", "S", "Cd", "S", "Cd", "S", "Cd", "Se", "Cd", "S", "Cd", "S", "Cd", "S", "Cd", "S", "Cd", "Se"], "positions_A": [[0.005, 0.02, 1.059], [0.008, 1.454, 3.157], [2.053, 2.945, 3.166], [2.049, 4.361, 1.07], [0.057, 0.077, 5.283], [0.008, 1.449, 7.411], [2.001, 3.001, 7.398], [2.049, 4.367, 5.269], [0.005, 5.836, 1.06], [0.015, 7.234, 3.162], [2.052, 8.729, 3.169], [2.042, 10.144, 1.065], [-0.002, 5.854, 5.28], [0.015, 7.239, 7.404], [2.059, 8.745, 7.398], [2.039, 10.138, 5.276], [4.111, -0.04, 1.118], [4.107, 1.466, 3.154], [6.176, 2.93, 3.171], [6.179, 4.361, 1.07], [4.055, 0.018, 5.219], [4.108, 1.45, 7.41], [6.229, 2.986, 7.394], [6.179, 4.364, 5.269], [4.109, 5.82, 1.055], [4.098, 7.232, 3.162], [6.174, 8.671, 3.109], [6.187, 10.154, 1.065], [4.116, 5.837, 5.284], [4.098, 7.235, 7.404], [6.168, 8.687, 7.459], [6.186, 10.141, 5.276]]}}, "superlattice_before_relaxing": {"cell_A": [[8.228, 0.0, 0.0], [0.0, 11.636, 0.0], [0.0, 0.0, 33.917]], "symbols": ["Ga", "P", "Ga", "P", "Ga", "Sb", "Ga", "Sb", "Ga", "Sb", "Ga", "P", "Ga", "Sb", "Ga", "P", "Ga", "Sb", "Ga", "Sb", "Ga", "Sb", "Ga", "Sb", "Ga", "Sb", "Ga", "Sb", "Ga", "Sb", "Ga", "Sb", "Ga", "P", "Ga", "P", "Ga", "Sb", "Ga", "Sb", "Ga", "Sb", "Ga", "P", "Ga", "Sb", "Ga", "P", "Ga", "Sb", "Ga", "Sb", "Ga", "Sb", "Ga", "Sb", "Ga", "Sb", "Ga", "Sb", "Ga", "Sb", "Ga", "Sb", "Cd", "S", "Cd", "S", "Cd", "S", "Cd", "S", "Cd", "S", "Cd", "S", "Cd", "S", "Cd", "S", "Cd", "S", "Cd", "S", "Cd", "Se", "Cd", "S", "Cd", "S", "Cd", "S", "Cd", "S", "Cd", "Se", "Cd", "S", "Cd", "S", "Cd", "S", "Cd", "S", "Cd", "S", "Cd", "S", "Cd", "S", "Cd", "S", "Cd", "S", "Cd", "S", "Cd", "Se", "Cd", "S", "Cd", "S", "Cd", "S", "Cd", "S", "Cd", "Se"], "positions_A": [[0.148, 0.018, 1.197], [0.102, 1.404, 3.155], [1.945, 2.912, 3.055], [2.028, 4.315, 1.1], [0.166, 0.051, 5.166], [0.073, 1.391, 7.457], [2.042, 3.043, 7.604], [2.036, 4.293, 5.304], [0.159, 5.746, 1.07], [0.073, 7.296, 3.166], [2.05, 8.975, 3.187], [2.023, 10.208, 1.087], [0.032, 5.875, 5.321], [0.07, 7.295, 7.476], [2.025, 8.998, 7.436], [2.025, 10.216, 5.283], [3.956, 11.534, 1.072], [4.074, 1.412, 3.166], [6.345, 2.727, 3.174], [6.191, 4.31, 1.082], [3.938, 11.576, 5.308], [4.033, 1.405, 7.468], [6.175, 2.846, 7.437], [6.2, 4.308, 5.281], [3.945, 5.712, 1.09], [4.028, 7.294, 3.165], [6.164, 8.704, 3.166], [6.191, 10.218, 1.089], [4.088, 5.834, 5.298], [4.036, 7.297, 7.47], [6.186, 8.748, 7.466], [6.188, 10.214, 5.29], [0.148, 0.018, 9.703], [0.102, 1.404, 11.661], [1.945, 2.912, 11.561], [2.028, 4.315, 9.606], [0.166, 0.051, 13.671], [0.073, 1.391, 15.963], [2.042, 3.043, 16.11], [2.036, 4.293, 13.81], [0.159, 5.746, 9.576], [0.073, 7.296, 11.672], [2.05, 8.975, 11.693], [2.023, 10.208, 9.593], [0.032, 5.875, 13.827], [0.07, 7.295, 15.982], [2.025, 8.998, 15.942], [2.025, 10.216, 13.789], [3.956, 11.534, 9.578], [4.074, 1.412, 11.671], [6.345, 2.727, 11.679], [6.191, 4.31, 9.588], [3.938, 11.576, 13.814], [4.033, 1.405, 15.974], [6.175, 2.846, 15.943], [6.2, 4.308, 13.786], [3.945, 5.712, 9.596], [4.028, 7.294, 11.671], [6.164, 8.704, 11.672], [6.191, 10.218, 9.594], [4.088, 5.834, 13.804], [4.036, 7.297, 15.976], [6.186, 8.748, 15.971], [6.188, 10.214, 13.796], [0.005, 0.02, 18.07], [0.008, 1.454, 20.168], [2.053, 2.945, 20.177], [2.049, 4.361, 18.081], [0.057, 0.077, 22.294], [0.008, 1.449, 24.422], [2.001, 3.001, 24.41], [2.049, 4.367, 22.28], [0.005, 5.836, 18.071], [0.015, 7.234, 20.173], [2.052, 8.729, 20.18], [2.042, 10.144, 18.076], [8.226, 5.854, 22.291], [0.015, 7.239, 24.415], [2.059, 8.745, 24.41], [2.039, 10.138, 22.287], [4.111, 11.596, 18.129], [4.107, 1.466, 20.165], [6.176, 2.93, 20.182], [6.179, 4.361, 18.081], [4.055, 0.018, 22.23], [4.108, 1.45, 24.421], [6.229, 2.986, 24.405], [6.179, 4.364, 22.28], [4.109, 5.82, 18.066], [4.098, 7.232, 20.173], [6.174, 8.671, 20.12], [6.187, 10.154, 18.076], [4.116, 5.837, 22.296], [4.098, 7.235, 24.415], [6.168, 8.687, 24.47], [6.186, 10.141, 22.288], [0.005, 0.02, 26.523], [0.008, 1.454, 28.621], [2.053, 2.945, 28.63], [2.049, 4.361, 26.534], [0.057, 0.077, 30.747], [0.008, 1.449, 32.875], [2.001, 3.001, 32.863], [2.049, 4.367, 30.733], [0.005, 5.836, 26.524], [0.015, 7.234, 28.626], [2.052, 8.729, 28.633], [2.042, 10.144, 26.529], [8.226, 5.854, 30.744], [0.015, 7.239, 32.868], [2.059, 8.745, 32.863], [2.039, 10.138, 30.74], [4.111, 11.596, 26.582], [4.107, 1.466, 28.618], [6.176, 2.93, 28.635], [6.179, 4.361, 26.534], [4.055, 0.018, 30.683], [4.108, 1.45, 32.874], [6.229, 2.986, 32.858], [6.179, 4.364, 30.733], [4.109, 5.82, 26.519], [4.098, 7.232, 28.626], [6.174, 8.671, 28.573], [6.187, 10.154, 26.529], [4.116, 5.837, 30.749], [4.098, 7.235, 32.868], [6.168, 8.687, 32.923], [6.186, 10.141, 30.741]]}, "superlattice_after_relaxing": {"cell_A": [[8.228, 0.0, 0.0], [0.0, 11.636, 0.0], [0.0, 0.0, 33.917]], "symbols": ["Ga", "P", "Ga", "P", "Ga", "Sb", "Ga", "Sb", "Ga", "Sb", "Ga", "P", "Ga", "Sb", "Ga", "P", "Ga", "Sb", "Ga", "Sb", "Ga", "Sb", "Ga", "Sb", "Ga", "Sb", "Ga", "Sb", "Ga", "Sb", "Ga", "Sb", "Ga", "P", "Ga", "P", "Ga", "Sb", "Ga", "Sb", "Ga", "Sb", "Ga", "P", "Ga", "Sb", "Ga", "P", "Ga", "Sb", "Ga", "Sb", "Ga", "Sb", "Ga", "Sb", "Ga", "Sb", "Ga", "Sb", "Ga", "Sb", "Ga", "Sb", "Cd", "S", "Cd", "S", "Cd", "S", "Cd", "S", "Cd", "S", "Cd", "S", "Cd", "S", "Cd", "S", "Cd", "S", "Cd", "S", "Cd", "Se", "Cd", "S", "Cd", "S", "Cd", "S", "Cd", "S", "Cd", "Se", "Cd", "S", "Cd", "S", "Cd", "S", "Cd", "S", "Cd", "S", "Cd", "S", "Cd", "S", "Cd", "S", "Cd", "S", "Cd", "S", "Cd", "Se", "Cd", "S", "Cd", "S", "Cd", "S", "Cd", "S", "Cd", "Se"], "positions_A": [[0.12, 0.186, 1.157], [0.091, 1.609, 3.103], [1.938, 3.121, 3.056], [2.003, 4.507, 1.125], [0.161, 0.258, 5.123], [0.071, 1.605, 7.414], [2.043, 3.25, 7.597], [2.038, 4.497, 5.297], [0.123, 5.908, 1.02], [0.069, 7.529, 3.086], [2.053, 9.202, 3.254], [2.02, 10.406, 1.193], [0.034, 6.083, 5.238], [0.069, 7.501, 7.41], [2.028, 9.203, 7.432], [2.028, 10.437, 5.309], [3.986, 11.675, 1.033], [4.08, 1.623, 3.092], [6.347, 2.944, 3.185], [6.193, 4.453, 1.064], [3.942, 11.798, 5.254], [4.038, 1.62, 7.426], [6.178, 3.065, 7.446], [6.201, 4.519, 5.284], [3.957, 5.832, 1.062], [4.034, 7.519, 3.079], [6.165, 8.951, 3.169], [6.203, 10.34, 1.008], [4.089, 6.043, 5.212], [4.038, 7.5, 7.4], [6.184, 8.953, 7.469], [6.185, 10.43, 5.3], [0.144, 0.224, 9.652], [0.109, 1.624, 11.598], [1.943, 3.147, 11.549], [2.027, 4.534, 9.583], [0.159, 0.286, 13.592], [0.021, 1.518, 15.909], [2.054, 3.067, 16.033], [2.029, 4.499, 13.826], [0.158, 5.962, 9.52], [0.087, 7.495, 11.63], [2.055, 9.187, 11.653], [2.027, 10.42, 9.564], [0.018, 6.093, 13.798], [0.018, 7.473, 15.971], [2.042, 9.046, 15.739], [2.027, 10.443, 13.729], [3.962, 11.744, 9.535], [4.064, 1.631, 11.627], [6.345, 2.926, 11.685], [6.192, 4.524, 9.597], [3.952, 11.801, 13.77], [4.1, 1.533, 15.978], [6.18, 3.051, 15.977], [6.209, 4.506, 13.801], [3.947, 5.924, 9.53], [4.023, 7.491, 11.614], [6.168, 8.887, 11.693], [6.191, 10.413, 9.608], [4.104, 6.02, 13.736], [4.1, 7.478, 15.887], [6.184, 8.991, 15.974], [6.197, 10.446, 13.788], [0.011, -0.132, 18.097], [0.007, 1.257, 20.233], [2.053, 2.738, 20.181], [2.065, 4.202, 18.075], [0.06, -0.14, 22.351], [0.01, 1.229, 24.478], [2.003, 2.786, 24.426], [2.045, 4.155, 22.297], [0.007, 5.705, 18.063], [0.024, 7.018, 20.23], [2.055, 8.52, 20.084], [2.065, 9.993, 17.962], [8.23, 5.649, 22.355], [0.018, 7.036, 24.467], [2.057, 8.553, 24.402], [2.034, 9.907, 22.241], [4.108, 11.511, 18.136], [4.107, 1.273, 20.247], [6.174, 2.728, 20.165], [6.162, 4.189, 18.036], [4.052, -0.216, 22.284], [4.105, 1.23, 24.46], [6.226, 2.766, 24.396], [6.18, 4.16, 22.275], [4.106, 5.751, 18.025], [4.088, 7.014, 20.232], [6.171, 8.425, 20.099], [6.168, 10.0, 18.089], [4.11, 5.625, 22.359], [4.092, 7.029, 24.469], [6.166, 8.481, 24.458], [6.191, 9.919, 22.265], [0.009, -0.19, 26.595], [0.0, 1.213, 28.72], [2.048, 2.703, 28.658], [2.048, 4.133, 26.566], [0.069, -0.172, 30.866], [0.097, 1.295, 32.986], [1.993, 3.022, 33.017], [2.048, 4.15, 30.743], [0.009, 5.62, 26.569], [0.008, 7.023, 28.667], [2.048, 8.515, 28.682], [2.038, 9.918, 26.559], [8.235, 5.629, 30.779], [0.106, 7.065, 32.91], [2.045, 8.776, 33.15], [2.039, 9.882, 30.825], [4.103, 11.379, 26.623], [4.11, 1.234, 28.666], [6.177, 2.711, 28.62], [6.177, 4.146, 26.528], [4.045, -0.239, 30.72], [4.019, 1.312, 32.856], [6.233, 2.767, 32.833], [6.17, 4.164, 30.704], [4.102, 5.607, 26.577], [4.1, 7.024, 28.682], [6.173, 8.47, 28.56], [6.187, 9.947, 26.522], [4.096, 5.632, 30.814], [4.003, 7.049, 32.967], [6.172, 8.436, 32.962], [6.188, 9.901, 30.751]]}, "run_times": ["r²SCAN+rVV10 relaxation of a strained layer in VASP, 2 runs (32 atoms): 2,471 s each on 16 vCPUs (AMD EPYC).", "r²SCAN and HSE06 levels of a strained layer in VASP, 2 runs (32 atoms): 2,180 to 4,337 s each on 16 vCPUs (AMD EPYC).", "r²SCAN levels of a strained layer, without and with spin–orbit coupling, in VASP, 2 runs (32 atoms): 828 to 1,678 s each on 16 vCPUs (AMD EPYC).", "r²SCAN relaxation of the superlattice in VASP (128 atoms): 5,115 s on 60 vCPUs (AMD EPYC)."]}